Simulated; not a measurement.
{"series": "O K edges: oxygen vacancies in amorphous In–Ga–Zn oxide (In:Ga:Zn = 3:2:1)", "what_changes": "the site", "about": "These values are gathered from the members' own records, and the series may have further members that aren't given here. A pair of members is compared in the methods that have both. The methods disagree on it if two put it in opposite orders, each by more than any stated margin, and it's otherwise too close to tell if one is within that margin. Signs are counted likewise. A percentage is null where the mean size is within the margin. Agreement between methods doesn't show that they're right.", "quantities": [{"quantity": "the edge of the most changed O within 4 Å at charge +2, in eV", "methods_and_checks": ["Plane-wave PAW DFT in VASP 6.6.1, with the potentials In_d, Ga_d_GW, Zn, O and H, at 450 eV, in a periodic amorphous cell of about 72 metal atoms, made self-consistent at the one k-point (¼, ¼, ¼). Each run begins with a rough one in PBEsol, which in a charged cell gives a BRMIX warning, as it starts from neutral atoms. Every run is a single point at a structure that r²SCAN relaxed in our DFT code, in a cell that a learned potential had quenched. A defect's structure is a minimum from a search about one site. It needn't be the lowest there, nor its charge the stable one. The cell has one defect for about 100 O, and a uniform background cancels any charge. Its O are matched to the perfect film's by the least movement, which also names any vacant site, and a distance from the defect is from the nearest of that site and its H. The O K edge is the absorption of X-rays by one O's 1s electron, in the dipole approximation, as the mean of three polarisations. The cell is made self-consistent, without spin, with a whole 1s electron or half of one taken from that O and from the cell, in the meta-GGA r²SCAN or LAK. With that density held, the empty levels are found at four special k-points. A line's energy is its level, plus the cost in total energy of the whole hole in the same functional, plus one constant for each method, which puts crystalline ZnO's highest peak at 537.6 eV, the median of seven published spectra, which span 1.1 eV. Lines are Gaussians, 1 eV wide at half height, and there are no vibrations or excitations of a second electron. Everything is for 528 to 548 eV. The edge is where the cross-section first reaches 0.25 Mb, the mean energy is weighted by it, and a peak is a maximum that stands out by 3% of the highest. An initial-state shift is the depth of r²SCAN's 1s level with no hole, less the mean in the perfect cell. For that, the levels of the half of the atoms that lie furthest from the defect are aligned with the perfect cell's. The O is the hydroxyl's, or at a vacancy the one within 4 Å whose level the vacancy changes most, up or down. It's compared with the O at the same site of the perfect film. A film's spectrum would be the mean over all its O. The initial-state shifts aren't corrected for the charged defect's periodic images or background. In, Ga and Zn count as bonded to O within 2.65, 2.35 and 2.5 Å, and to H within 2.45, 2.2 and 2.25, and H to O within 1.3. At three sites in r²SCAN with a whole hole, a 3×3×3 mesh in place of the four k-points changed the cross-section by 1% on average, and moved the edge and peaks by at most 0.1 eV, though a faint peak can come or go. No larger cell was tried, and no second code has repeated a spectrum. Six measured peaks of crystalline β-Ga₂O₃, In₂O₃ and Mg(OH)₂ were compared with our nearest ones. On the scale that we had fixed beforehand, from the highest peaks of ZnO and MgO, r²SCAN's with a whole hole were 1.0 eV off on average, or 30% of the peaks' spacing, which misses our bar of 15%. That matched different peaks of MgO, so after seeing the spectra we set the scale here on ZnO alone. On it the miss is 0.5 eV (15%) with a whole hole in either functional, which is no fresh test. Half a hole does as well on the oxides, but gives no separate first peak in the hydroxide. The heights weren't checked, and we found no measured spectrum of a film like these or of a defect."], "members": [{"note": "Its form lies over another that a wider search found at its site.", "r²SCAN, whole hole": 530.49, "r²SCAN, half a hole": 530.49, "LAK, whole hole": 530.42}, {"LAK, whole hole": 532.15}, {"member": "cell 1, site 157, O 153 (In2GaZn)", "note": "Its form leaves a lasting rearrangement of the film.", "r²SCAN, whole hole": 531.39, "r²SCAN, half a hole": 531.44, "LAK, whole hole": 531.14}, {"r²SCAN, whole hole": 531.73, "r²SCAN, half a hole": 531.56, "LAK, whole hole": 531.75}, {"r²SCAN, whole hole": 532.0, "r²SCAN, half a hole": 531.86, "LAK, whole hole": 531.93}, {"member": "cell 2, site 109, O 144 (InGaZn)", "note": "Its form leaves a lasting rearrangement of the film.", "r²SCAN, whole hole": 531.86, "r²SCAN, half a hole": 531.75}, {"note": "Its form leaves a lasting rearrangement of the film. Its form lies over another that a wider search found at its site.", "r²SCAN, whole hole": 531.86, "r²SCAN, half a hole": 531.68, "LAK, whole hole": 531.85}, {"note": "Its form leaves a lasting rearrangement of the film. Its form lies over another that a wider search found at its site."}, {"member": "cell 2, site 170, O 160 (InGa2)", "r²SCAN, whole hole": 532.61, "r²SCAN, half a hole": 532.63, "LAK, whole hole": 532.52}, {"r²SCAN, whole hole": 531.49, "r²SCAN, half a hole": 531.55, "LAK, whole hole": 531.5}, {"r²SCAN, whole hole": 532.11, "r²SCAN, half a hole": 532.11, "LAK, whole hole": 532.01}, {"note": "Its form leaves a lasting rearrangement of the film.", "r²SCAN, whole hole": 532.35, "r²SCAN, half a hole": 532.3, "LAK, whole hole": 532.27}, {"note": "Its form leaves a lasting rearrangement of the film.", "r²SCAN, whole hole": 531.89, "r²SCAN, half a hole": 531.81, "LAK, whole hole": 531.85}, {"note": "Its form lies over another that a wider search found at its site. Its form relaxes to another structure in HSE06.", "r²SCAN, whole hole": 531.01, "r²SCAN, half a hole": 530.76, "LAK, whole hole": 530.94}, {"member": "cell 3, site 141, from a later search, O 95 (In3)", "note": "Its form leaves a lasting rearrangement of the film.", "r²SCAN, whole hole": 531.49, "r²SCAN, half a hole": 531.33}, {"member": "cell 4, site 122, O 171 (In3)", "r²SCAN, whole hole": 530.45, "r²SCAN, half a hole": 530.4, "LAK, whole hole": 530.28}, {"r²SCAN, whole hole": 531.71, "r²SCAN, half a hole": 531.46}, {"r²SCAN, whole hole": 532.04, "r²SCAN, half a hole": 531.89, "LAK, whole hole": 531.88}, {"member": "cell 4, site 78, O 83 (InGa2Zn)", "r²SCAN, whole hole": 532.35, "r²SCAN, half a hole": 532.27, "LAK, whole hole": 532.25}, {"member": "cell 5, site 109, O 96 (In2GaZn)", "r²SCAN, whole hole": 532.22, "r²SCAN, half a hole": 532.13, "LAK, whole hole": 532.13}, {"member": "cell 5, site 110, O 86 (InGaZn)", "r²SCAN, whole hole": 531.56, "r²SCAN, half a hole": 531.46, "LAK, whole hole": 531.41}, {"r²SCAN, whole hole": 532.98, "r²SCAN, half a hole": 532.88, "LAK, whole hole": 532.92}, {"member": "cell 5, site 73, O 134 (In3Ga)", "note": "Its form leaves a lasting rearrangement of the film.", "r²SCAN, half a hole": 532.11, "LAK, whole hole": 532.19}, {"member": "cell 6, site 108, O 122 (InGa2)", "note": "Its form lies over another that a wider search found at its site.", "r²SCAN, whole hole": 532.28, "r²SCAN, half a hole": 532.2, "LAK, whole hole": 532.2}, {"member": "cell 6, site 108, from a later search, O 122 (InGa2)", "note": "Its form leaves a lasting rearrangement of the film. Its form lies over another that a wider search found at its site.", "r²SCAN, whole hole": 532.3}, {"r²SCAN, whole hole": 531.6, "r²SCAN, half a hole": 531.43, "LAK, whole hole": 531.47}, {"r²SCAN, whole hole": 532.05, "r²SCAN, half a hole": 531.91, "LAK, whole hole": 532.0}, {"r²SCAN, whole hole": 532.01, "LAK, whole hole": 531.88}, {"note": "Its form lies over another that a wider search found at its site."}, {"member": "cell 7, site 76, O 99 (In4)", "r²SCAN, whole hole": 530.67, "r²SCAN, half a hole": 530.72, "LAK, whole hole": 530.45}, {"member": "cell 7, site 78, O 130 (In3Ga)", "r²SCAN, whole hole": 531.52, "r²SCAN, half a hole": 531.4, "LAK, whole hole": 531.39}, {"note": "Its form leaves a lasting rearrangement of the film.", "r²SCAN, whole hole": 532.68, "LAK, whole hole": 532.6}, {"member": "cell 8, site 107, O 116 (InGaZn2)", "note": "Its form leaves a lasting rearrangement of the film.", "r²SCAN, half a hole": 531.83, "LAK, whole hole": 532.08}, {"member": "cell 8, site 126, O 135 (In2Ga)", "r²SCAN, whole hole": 531.84, "LAK, whole hole": 531.77}, {"r²SCAN, whole hole": 531.81, "r²SCAN, half a hole": 531.77, "LAK, whole hole": 531.71}, {"member": "cell 8, site 85, O 127 (In3)", "r²SCAN, whole hole": 530.54, "r²SCAN, half a hole": 530.52, "LAK, whole hole": 530.3}]}, {"quantity": "the mean energy of the most changed O within 4 Å at charge +2, in eV", "methods_and_checks": ["Plane-wave PAW DFT in VASP 6.6.1, with the potentials In_d, Ga_d_GW, Zn, O and H, at 450 eV, in a periodic amorphous cell of about 72 metal atoms, made self-consistent at the one k-point (¼, ¼, ¼). Each run begins with a rough one in PBEsol, which in a charged cell gives a BRMIX warning, as it starts from neutral atoms. Every run is a single point at a structure that r²SCAN relaxed in our DFT code, in a cell that a learned potential had quenched. A defect's structure is a minimum from a search about one site. It needn't be the lowest there, nor its charge the stable one. The cell has one defect for about 100 O, and a uniform background cancels any charge. Its O are matched to the perfect film's by the least movement, which also names any vacant site, and a distance from the defect is from the nearest of that site and its H. The O K edge is the absorption of X-rays by one O's 1s electron, in the dipole approximation, as the mean of three polarisations. The cell is made self-consistent, without spin, with a whole 1s electron or half of one taken from that O and from the cell, in the meta-GGA r²SCAN or LAK. With that density held, the empty levels are found at four special k-points. A line's energy is its level, plus the cost in total energy of the whole hole in the same functional, plus one constant for each method, which puts crystalline ZnO's highest peak at 537.6 eV, the median of seven published spectra, which span 1.1 eV. Lines are Gaussians, 1 eV wide at half height, and there are no vibrations or excitations of a second electron. Everything is for 528 to 548 eV. The edge is where the cross-section first reaches 0.25 Mb, the mean energy is weighted by it, and a peak is a maximum that stands out by 3% of the highest. An initial-state shift is the depth of r²SCAN's 1s level with no hole, less the mean in the perfect cell. For that, the levels of the half of the atoms that lie furthest from the defect are aligned with the perfect cell's. The O is the hydroxyl's, or at a vacancy the one within 4 Å whose level the vacancy changes most, up or down. It's compared with the O at the same site of the perfect film. A film's spectrum would be the mean over all its O. The initial-state shifts aren't corrected for the charged defect's periodic images or background. In, Ga and Zn count as bonded to O within 2.65, 2.35 and 2.5 Å, and to H within 2.45, 2.2 and 2.25, and H to O within 1.3. At three sites in r²SCAN with a whole hole, a 3×3×3 mesh in place of the four k-points changed the cross-section by 1% on average, and moved the edge and peaks by at most 0.1 eV, though a faint peak can come or go. No larger cell was tried, and no second code has repeated a spectrum. Six measured peaks of crystalline β-Ga₂O₃, In₂O₃ and Mg(OH)₂ were compared with our nearest ones. On the scale that we had fixed beforehand, from the highest peaks of ZnO and MgO, r²SCAN's with a whole hole were 1.0 eV off on average, or 30% of the peaks' spacing, which misses our bar of 15%. That matched different peaks of MgO, so after seeing the spectra we set the scale here on ZnO alone. On it the miss is 0.5 eV (15%) with a whole hole in either functional, which is no fresh test. Half a hole does as well on the oxides, but gives no separate first peak in the hydroxide. The heights weren't checked, and we found no measured spectrum of a film like these or of a defect."], "members": [{"note": "Its form lies over another that a wider search found at its site.", "r²SCAN, whole hole": 538.26, "r²SCAN, half a hole": 538.23, "LAK, whole hole": 538.19}, {"r²SCAN, whole hole": 538.62, "r²SCAN, half a hole": 538.87, "LAK, whole hole": 538.54}, {"member": "cell 1, site 157, O 153 (In2GaZn)", "note": "Its form leaves a lasting rearrangement of the film.", "r²SCAN, half a hole": 538.82, "LAK, whole hole": 538.57}, {"r²SCAN, whole hole": 538.66, "r²SCAN, half a hole": 538.92, "LAK, whole hole": 538.67}, {"r²SCAN, whole hole": 538.49, "r²SCAN, half a hole": 538.84, "LAK, whole hole": 538.46}, {"member": "cell 2, site 109, O 144 (InGaZn)", "note": "Its form leaves a lasting rearrangement of the film.", "r²SCAN, whole hole": 538.71, "r²SCAN, half a hole": 539.06, "LAK, whole hole": 538.69}, {"note": "Its form leaves a lasting rearrangement of the film. Its form lies over another that a wider search found at its site.", "r²SCAN, whole hole": 538.69, "r²SCAN, half a hole": 538.99, "LAK, whole hole": 538.7}, {"note": "Its form leaves a lasting rearrangement of the film. Its form lies over another that a wider search found at its site."}, {"member": "cell 2, site 170, O 160 (InGa2)", "r²SCAN, whole hole": 538.56, "r²SCAN, half a hole": 538.89, "LAK, whole hole": 538.52}, {"r²SCAN, whole hole": 538.7, "r²SCAN, half a hole": 538.99, "LAK, whole hole": 538.64}, {"r²SCAN, whole hole": 538.21, "r²SCAN, half a hole": 538.49, "LAK, whole hole": 538.15}, {"note": "Its form leaves a lasting rearrangement of the film.", "r²SCAN, whole hole": 538.43, "r²SCAN, half a hole": 538.67, "LAK, whole hole": 538.37}, {"note": "Its form leaves a lasting rearrangement of the film.", "r²SCAN, whole hole": 538.14, "r²SCAN, half a hole": 538.44, "LAK, whole hole": 538.1}, {"note": "Its form lies over another that a wider search found at its site. Its form relaxes to another structure in HSE06.", "r²SCAN, whole hole": 538.09, "r²SCAN, half a hole": 538.16, "LAK, whole hole": 538.09}, {"member": "cell 3, site 141, from a later search, O 95 (In3)", "note": "Its form leaves a lasting rearrangement of the film.", "r²SCAN, whole hole": 538.14, "LAK, whole hole": 538.1}, {"member": "cell 4, site 122, O 171 (In3)", "r²SCAN, half a hole": 538.35, "LAK, whole hole": 538.28}, {"r²SCAN, whole hole": 538.46, "r²SCAN, half a hole": 538.53, "LAK, whole hole": 538.41}, {"r²SCAN, whole hole": 538.69, "r²SCAN, half a hole": 538.92, "LAK, whole hole": 538.62}, {"member": "cell 4, site 78, O 83 (InGa2Zn)", "r²SCAN, whole hole": 538.82, "r²SCAN, half a hole": 539.18, "LAK, whole hole": 538.79}, {"member": "cell 5, site 109, O 96 (In2GaZn)", "r²SCAN, whole hole": 538.39, "r²SCAN, half a hole": 538.69}, {"member": "cell 5, site 110, O 86 (InGaZn)", "r²SCAN, whole hole": 538.57, "r²SCAN, half a hole": 538.8, "LAK, whole hole": 538.5}, {"r²SCAN, whole hole": 538.42, "r²SCAN, half a hole": 538.78, "LAK, whole hole": 538.38}, {"member": "cell 5, site 73, O 134 (In3Ga)", "note": "Its form leaves a lasting rearrangement of the film.", "r²SCAN, whole hole": 538.84, "r²SCAN, half a hole": 539.08, "LAK, whole hole": 538.84}, {"member": "cell 6, site 108, O 122 (InGa2)", "note": "Its form lies over another that a wider search found at its site.", "r²SCAN, half a hole": 538.57, "LAK, whole hole": 538.19}, {"member": "cell 6, site 108, from a later search, O 122 (InGa2)", "note": "Its form leaves a lasting rearrangement of the film. Its form lies over another that a wider search found at its site.", "r²SCAN, whole hole": 538.23, "r²SCAN, half a hole": 538.56, "LAK, whole hole": 538.18}, {"r²SCAN, whole hole": 538.15, "r²SCAN, half a hole": 538.3, "LAK, whole hole": 538.11}, {"r²SCAN, whole hole": 538.6, "r²SCAN, half a hole": 538.7, "LAK, whole hole": 538.58}, {"r²SCAN, whole hole": 538.39, "r²SCAN, half a hole": 538.59, "LAK, whole hole": 538.33}, {"note": "Its form lies over another that a wider search found at its site."}, {"member": "cell 7, site 76, O 99 (In4)", "r²SCAN, whole hole": 538.1, "r²SCAN, half a hole": 538.15, "LAK, whole hole": 538.05}, {"member": "cell 7, site 78, O 130 (In3Ga)", "r²SCAN, whole hole": 538.35, "r²SCAN, half a hole": 538.44, "LAK, whole hole": 538.33}, {"note": "Its form leaves a lasting rearrangement of the film.", "r²SCAN, half a hole": 538.92, "LAK, whole hole": 538.6}, {"member": "cell 8, site 107, O 116 (InGaZn2)", "note": "Its form leaves a lasting rearrangement of the film.", "r²SCAN, whole hole": 538.11, "LAK, whole hole": 538.05}, {"member": "cell 8, site 126, O 135 (In2Ga)", "r²SCAN, whole hole": 538.47, "r²SCAN, half a hole": 538.71, "LAK, whole hole": 538.41}, {"r²SCAN, whole hole": 538.33, "r²SCAN, half a hole": 538.49}, {"member": "cell 8, site 85, O 127 (In3)", "r²SCAN, whole hole": 538.12, "r²SCAN, half a hole": 538.15, "LAK, whole hole": 538.07}]}, {"quantity": "the change from the perfect film in the edge of the most changed O within 4 Å at charge +2, in eV", "methods_and_checks": ["Plane-wave PAW DFT in VASP 6.6.1, with the potentials In_d, Ga_d_GW, Zn, O and H, at 450 eV, in a periodic amorphous cell of about 72 metal atoms, made self-consistent at the one k-point (¼, ¼, ¼). Each run begins with a rough one in PBEsol, which in a charged cell gives a BRMIX warning, as it starts from neutral atoms. Every run is a single point at a structure that r²SCAN relaxed in our DFT code, in a cell that a learned potential had quenched. A defect's structure is a minimum from a search about one site. It needn't be the lowest there, nor its charge the stable one. The cell has one defect for about 100 O, and a uniform background cancels any charge. Its O are matched to the perfect film's by the least movement, which also names any vacant site, and a distance from the defect is from the nearest of that site and its H. The O K edge is the absorption of X-rays by one O's 1s electron, in the dipole approximation, as the mean of three polarisations. The cell is made self-consistent, without spin, with a whole 1s electron or half of one taken from that O and from the cell, in the meta-GGA r²SCAN or LAK. With that density held, the empty levels are found at four special k-points. A line's energy is its level, plus the cost in total energy of the whole hole in the same functional, plus one constant for each method, which puts crystalline ZnO's highest peak at 537.6 eV, the median of seven published spectra, which span 1.1 eV. Lines are Gaussians, 1 eV wide at half height, and there are no vibrations or excitations of a second electron. Everything is for 528 to 548 eV. The edge is where the cross-section first reaches 0.25 Mb, the mean energy is weighted by it, and a peak is a maximum that stands out by 3% of the highest. An initial-state shift is the depth of r²SCAN's 1s level with no hole, less the mean in the perfect cell. For that, the levels of the half of the atoms that lie furthest from the defect are aligned with the perfect cell's. The O is the hydroxyl's, or at a vacancy the one within 4 Å whose level the vacancy changes most, up or down. It's compared with the O at the same site of the perfect film. A film's spectrum would be the mean over all its O. The initial-state shifts aren't corrected for the charged defect's periodic images or background. In, Ga and Zn count as bonded to O within 2.65, 2.35 and 2.5 Å, and to H within 2.45, 2.2 and 2.25, and H to O within 1.3. At three sites in r²SCAN with a whole hole, a 3×3×3 mesh in place of the four k-points changed the cross-section by 1% on average, and moved the edge and peaks by at most 0.1 eV, though a faint peak can come or go. No larger cell was tried, and no second code has repeated a spectrum. Six measured peaks of crystalline β-Ga₂O₃, In₂O₃ and Mg(OH)₂ were compared with our nearest ones. On the scale that we had fixed beforehand, from the highest peaks of ZnO and MgO, r²SCAN's with a whole hole were 1.0 eV off on average, or 30% of the peaks' spacing, which misses our bar of 15%. That matched different peaks of MgO, so after seeing the spectra we set the scale here on ZnO alone. On it the miss is 0.5 eV (15%) with a whole hole in either functional, which is no fresh test. Half a hole does as well on the oxides, but gives no separate first peak in the hydroxide. The heights weren't checked, and we found no measured spectrum of a film like these or of a defect."], "members": [{"note": "Its form lies over another that a wider search found at its site.", "r²SCAN, whole hole": -1.77, "r²SCAN, half a hole": -1.76, "LAK, whole hole": -1.76}, {"r²SCAN, whole hole": -0.02, "r²SCAN, half a hole": -0.07, "LAK, whole hole": -0.03}, {"member": "cell 1, site 157, O 153 (In2GaZn)", "note": "Its form leaves a lasting rearrangement of the film.", "r²SCAN, half a hole": 0.04, "LAK, whole hole": -0.28}, {"r²SCAN, whole hole": -0.06, "r²SCAN, half a hole": -0.08}, {"r²SCAN, whole hole": -0.44, "r²SCAN, half a hole": -0.66, "LAK, whole hole": -0.48}, {"member": "cell 2, site 109, O 144 (InGaZn)", "note": "Its form leaves a lasting rearrangement of the film.", "r²SCAN, whole hole": -0.29, "LAK, whole hole": -0.28}, {"note": "Its form leaves a lasting rearrangement of the film. Its form lies over another that a wider search found at its site.", "r²SCAN, whole hole": -0.47, "r²SCAN, half a hole": -0.53, "LAK, whole hole": -0.47}, {"note": "Its form leaves a lasting rearrangement of the film. Its form lies over another that a wider search found at its site.", "r²SCAN, half a hole": 0.08, "LAK, whole hole": 0.06}, {"member": "cell 2, site 170, O 160 (InGa2)", "r²SCAN, whole hole": -0.19, "r²SCAN, half a hole": -0.11, "LAK, whole hole": -0.22}, {"r²SCAN, half a hole": -0.55, "LAK, whole hole": -0.62}, {"r²SCAN, whole hole": 0.08, "r²SCAN, half a hole": 0.15, "LAK, whole hole": 0.02}, {"note": "Its form leaves a lasting rearrangement of the film.", "r²SCAN, whole hole": 0.84, "r²SCAN, half a hole": 0.7, "LAK, whole hole": 0.83}, {"note": "Its form leaves a lasting rearrangement of the film.", "r²SCAN, whole hole": -0.57, "r²SCAN, half a hole": -0.58, "LAK, whole hole": -0.55}, {"note": "Its form lies over another that a wider search found at its site. Its form relaxes to another structure in HSE06.", "r²SCAN, whole hole": -0.15, "LAK, whole hole": -0.21}, {"member": "cell 3, site 141, from a later search, O 95 (In3)", "note": "Its form leaves a lasting rearrangement of the film.", "r²SCAN, whole hole": -0.31, "r²SCAN, half a hole": -0.31, "LAK, whole hole": -0.35}, {"member": "cell 4, site 122, O 171 (In3)", "r²SCAN, whole hole": -1.42, "r²SCAN, half a hole": -1.36, "LAK, whole hole": -1.49}, {"r²SCAN, whole hole": -0.22, "r²SCAN, half a hole": -0.34, "LAK, whole hole": -0.24}, {"r²SCAN, whole hole": -0.49, "r²SCAN, half a hole": -0.68, "LAK, whole hole": -0.55}, {"member": "cell 4, site 78, O 83 (InGa2Zn)", "r²SCAN, whole hole": -0.32, "r²SCAN, half a hole": -0.57, "LAK, whole hole": -0.38}, {"member": "cell 5, site 109, O 96 (In2GaZn)", "r²SCAN, whole hole": -0.01, "r²SCAN, half a hole": -0.02, "LAK, whole hole": -0.1}, {"member": "cell 5, site 110, O 86 (InGaZn)", "r²SCAN, whole hole": 0.4, "r²SCAN, half a hole": 0.26, "LAK, whole hole": 0.34}, {"r²SCAN, whole hole": 0.26, "r²SCAN, half a hole": 0.21, "LAK, whole hole": 0.25}, {"member": "cell 5, site 73, O 134 (In3Ga)", "note": "Its form leaves a lasting rearrangement of the film.", "r²SCAN, whole hole": -0.01, "r²SCAN, half a hole": 0.0, "LAK, whole hole": -0.07}, {"member": "cell 6, site 108, O 122 (InGa2)", "note": "Its form lies over another that a wider search found at its site.", "r²SCAN, whole hole": -0.07, "r²SCAN, half a hole": -0.19}, {"member": "cell 6, site 108, from a later search, O 122 (InGa2)", "note": "Its form leaves a lasting rearrangement of the film. Its form lies over another that a wider search found at its site.", "r²SCAN, whole hole": -0.05, "r²SCAN, half a hole": -0.15, "LAK, whole hole": -0.09}, {"r²SCAN, whole hole": 0.16, "r²SCAN, half a hole": 0.1, "LAK, whole hole": 0.08}, {"r²SCAN, whole hole": 0.58, "r²SCAN, half a hole": 0.53, "LAK, whole hole": 0.55}, {"r²SCAN, whole hole": -0.05, "r²SCAN, half a hole": 0.04, "LAK, whole hole": -0.09}, {"note": "Its form lies over another that a wider search found at its site."}, {"member": "cell 7, site 76, O 99 (In4)", "r²SCAN, whole hole": -1.24, "r²SCAN, half a hole": -1.06, "LAK, whole hole": -1.43}, {"member": "cell 7, site 78, O 130 (In3Ga)", "r²SCAN, whole hole": 0.06, "r²SCAN, half a hole": 0.01, "LAK, whole hole": -0.02}, {"note": "Its form leaves a lasting rearrangement of the film.", "r²SCAN, whole hole": 0.46, "r²SCAN, half a hole": 0.39, "LAK, whole hole": 0.43}, {"member": "cell 8, site 107, O 116 (InGaZn2)", "note": "Its form leaves a lasting rearrangement of the film.", "r²SCAN, whole hole": -0.05, "r²SCAN, half a hole": -0.49, "LAK, whole hole": -0.04}, {"member": "cell 8, site 126, O 135 (In2Ga)", "r²SCAN, whole hole": 0.22, "r²SCAN, half a hole": 0.28, "LAK, whole hole": 0.18}, {"r²SCAN, whole hole": -0.26, "r²SCAN, half a hole": -0.21, "LAK, whole hole": -0.31}, {"member": "cell 8, site 85, O 127 (In3)", "r²SCAN, whole hole": -0.62, "r²SCAN, half a hole": -0.54, "LAK, whole hole": -0.82}]}, {"quantity": "the change from the perfect film in the mean energy of the most changed O within 4 Å at charge +2, in eV", "methods_and_checks": ["Plane-wave PAW DFT in VASP 6.6.1, with the potentials In_d, Ga_d_GW, Zn, O and H, at 450 eV, in a periodic amorphous cell of about 72 metal atoms, made self-consistent at the one k-point (¼, ¼, ¼). Each run begins with a rough one in PBEsol, which in a charged cell gives a BRMIX warning, as it starts from neutral atoms. Every run is a single point at a structure that r²SCAN relaxed in our DFT code, in a cell that a learned potential had quenched. A defect's structure is a minimum from a search about one site. It needn't be the lowest there, nor its charge the stable one. The cell has one defect for about 100 O, and a uniform background cancels any charge. Its O are matched to the perfect film's by the least movement, which also names any vacant site, and a distance from the defect is from the nearest of that site and its H. The O K edge is the absorption of X-rays by one O's 1s electron, in the dipole approximation, as the mean of three polarisations. The cell is made self-consistent, without spin, with a whole 1s electron or half of one taken from that O and from the cell, in the meta-GGA r²SCAN or LAK. With that density held, the empty levels are found at four special k-points. A line's energy is its level, plus the cost in total energy of the whole hole in the same functional, plus one constant for each method, which puts crystalline ZnO's highest peak at 537.6 eV, the median of seven published spectra, which span 1.1 eV. Lines are Gaussians, 1 eV wide at half height, and there are no vibrations or excitations of a second electron. Everything is for 528 to 548 eV. The edge is where the cross-section first reaches 0.25 Mb, the mean energy is weighted by it, and a peak is a maximum that stands out by 3% of the highest. An initial-state shift is the depth of r²SCAN's 1s level with no hole, less the mean in the perfect cell. For that, the levels of the half of the atoms that lie furthest from the defect are aligned with the perfect cell's. The O is the hydroxyl's, or at a vacancy the one within 4 Å whose level the vacancy changes most, up or down. It's compared with the O at the same site of the perfect film. A film's spectrum would be the mean over all its O. The initial-state shifts aren't corrected for the charged defect's periodic images or background. In, Ga and Zn count as bonded to O within 2.65, 2.35 and 2.5 Å, and to H within 2.45, 2.2 and 2.25, and H to O within 1.3. At three sites in r²SCAN with a whole hole, a 3×3×3 mesh in place of the four k-points changed the cross-section by 1% on average, and moved the edge and peaks by at most 0.1 eV, though a faint peak can come or go. No larger cell was tried, and no second code has repeated a spectrum. Six measured peaks of crystalline β-Ga₂O₃, In₂O₃ and Mg(OH)₂ were compared with our nearest ones. On the scale that we had fixed beforehand, from the highest peaks of ZnO and MgO, r²SCAN's with a whole hole were 1.0 eV off on average, or 30% of the peaks' spacing, which misses our bar of 15%. That matched different peaks of MgO, so after seeing the spectra we set the scale here on ZnO alone. On it the miss is 0.5 eV (15%) with a whole hole in either functional, which is no fresh test. Half a hole does as well on the oxides, but gives no separate first peak in the hydroxide. The heights weren't checked, and we found no measured spectrum of a film like these or of a defect."], "members": [{"note": "Its form lies over another that a wider search found at its site.", "r²SCAN, whole hole": -0.53, "r²SCAN, half a hole": -0.87, "LAK, whole hole": -0.52}, {"LAK, whole hole": -0.18}, {"member": "cell 1, site 157, O 153 (In2GaZn)", "note": "Its form leaves a lasting rearrangement of the film.", "r²SCAN, whole hole": 0.1, "r²SCAN, half a hole": 0.08}, {"r²SCAN, whole hole": -0.01, "r²SCAN, half a hole": -0.08, "LAK, whole hole": -0.03}, {"r²SCAN, whole hole": -0.26, "r²SCAN, half a hole": -0.28, "LAK, whole hole": -0.28}, {"member": "cell 2, site 109, O 144 (InGaZn)", "note": "Its form leaves a lasting rearrangement of the film.", "r²SCAN, whole hole": 0.42, "r²SCAN, half a hole": 0.47, "LAK, whole hole": 0.41}, {"note": "Its form leaves a lasting rearrangement of the film. Its form lies over another that a wider search found at its site.", "r²SCAN, whole hole": 0.41, "r²SCAN, half a hole": 0.43, "LAK, whole hole": 0.43}, {"note": "Its form leaves a lasting rearrangement of the film. Its form lies over another that a wider search found at its site.", "r²SCAN, whole hole": 0.0, "r²SCAN, half a hole": -0.09, "LAK, whole hole": 0.0}, {"member": "cell 2, site 170, O 160 (InGa2)", "r²SCAN, whole hole": -0.05, "r²SCAN, half a hole": -0.13, "LAK, whole hole": -0.06}, {"r²SCAN, whole hole": -0.19, "r²SCAN, half a hole": -0.27, "LAK, whole hole": -0.22}, {"r²SCAN, whole hole": -0.34, "r²SCAN, half a hole": -0.31, "LAK, whole hole": -0.38}, {"note": "Its form leaves a lasting rearrangement of the film.", "r²SCAN, whole hole": -0.38, "r²SCAN, half a hole": -0.25, "LAK, whole hole": -0.4}, {"note": "Its form leaves a lasting rearrangement of the film.", "r²SCAN, whole hole": 0.1, "r²SCAN, half a hole": 0.07, "LAK, whole hole": 0.08}, {"note": "Its form lies over another that a wider search found at its site. Its form relaxes to another structure in HSE06.", "r²SCAN, whole hole": 0.05, "r²SCAN, half a hole": 0.04, "LAK, whole hole": 0.03}, {"member": "cell 3, site 141, from a later search, O 95 (In3)", "note": "Its form leaves a lasting rearrangement of the film.", "r²SCAN, whole hole": -0.06, "LAK, whole hole": -0.09}, {"member": "cell 4, site 122, O 171 (In3)", "r²SCAN, whole hole": -0.15, "r²SCAN, half a hole": -0.32, "LAK, whole hole": -0.16}, {"r²SCAN, whole hole": 0.13, "r²SCAN, half a hole": 0.0, "LAK, whole hole": 0.13}, {"r²SCAN, whole hole": -0.06, "LAK, whole hole": -0.06}, {"member": "cell 4, site 78, O 83 (InGa2Zn)", "r²SCAN, whole hole": -0.01, "r²SCAN, half a hole": -0.08, "LAK, whole hole": -0.05}, {"member": "cell 5, site 109, O 96 (In2GaZn)", "r²SCAN, whole hole": -0.04, "r²SCAN, half a hole": -0.09, "LAK, whole hole": -0.07}, {"member": "cell 5, site 110, O 86 (InGaZn)", "r²SCAN, whole hole": -0.16, "r²SCAN, half a hole": -0.18}, {"r²SCAN, whole hole": -0.08, "r²SCAN, half a hole": -0.13, "LAK, whole hole": -0.11}, {"member": "cell 5, site 73, O 134 (In3Ga)", "note": "Its form leaves a lasting rearrangement of the film.", "LAK, whole hole": -0.21}, {"member": "cell 6, site 108, O 122 (InGa2)", "note": "Its form lies over another that a wider search found at its site.", "r²SCAN, whole hole": -0.32, "r²SCAN, half a hole": -0.39, "LAK, whole hole": -0.35}, {"member": "cell 6, site 108, from a later search, O 122 (InGa2)", "note": "Its form leaves a lasting rearrangement of the film. Its form lies over another that a wider search found at its site.", "r²SCAN, whole hole": -0.33, "r²SCAN, half a hole": -0.4, "LAK, whole hole": -0.36}, {"r²SCAN, whole hole": -0.13, "r²SCAN, half a hole": -0.11, "LAK, whole hole": -0.15}, {"r²SCAN, whole hole": 0.36, "r²SCAN, half a hole": 0.28, "LAK, whole hole": 0.35}, {"r²SCAN, whole hole": -0.15, "r²SCAN, half a hole": -0.25}, {"note": "Its form lies over another that a wider search found at its site."}, {"member": "cell 7, site 76, O 99 (In4)", "r²SCAN, whole hole": 0.21, "r²SCAN, half a hole": 0.02, "LAK, whole hole": 0.18}, {"member": "cell 7, site 78, O 130 (In3Ga)", "r²SCAN, whole hole": -0.04, "r²SCAN, half a hole": -0.13, "LAK, whole hole": -0.04}, {"note": "Its form leaves a lasting rearrangement of the film.", "r²SCAN, whole hole": -0.02, "r²SCAN, half a hole": -0.09, "LAK, whole hole": 0.0}, {"member": "cell 8, site 107, O 116 (InGaZn2)", "note": "Its form leaves a lasting rearrangement of the film.", "r²SCAN, whole hole": -0.39, "r²SCAN, half a hole": -0.46, "LAK, whole hole": -0.4}, {"member": "cell 8, site 126, O 135 (In2Ga)", "r²SCAN, half a hole": -0.16, "LAK, whole hole": -0.15}, {"r²SCAN, whole hole": 0.05, "r²SCAN, half a hole": -0.01, "LAK, whole hole": 0.0}, {"member": "cell 8, site 85, O 127 (In3)", "r²SCAN, whole hole": -0.09, "r²SCAN, half a hole": -0.18, "LAK, whole hole": -0.09}]}, {"quantity": "the edge of the most changed O within 4 Å at charge 0, in eV", "methods_and_checks": ["Plane-wave PAW DFT in VASP 6.6.1, with the potentials In_d, Ga_d_GW, Zn, O and H, at 450 eV, in a periodic amorphous cell of about 72 metal atoms, made self-consistent at the one k-point (¼, ¼, ¼). Each run begins with a rough one in PBEsol, which in a charged cell gives a BRMIX warning, as it starts from neutral atoms. Every run is a single point at a structure that r²SCAN relaxed in our DFT code, in a cell that a learned potential had quenched. A defect's structure is a minimum from a search about one site. It needn't be the lowest there, nor its charge the stable one. The cell has one defect for about 100 O, and a uniform background cancels any charge. Its O are matched to the perfect film's by the least movement, which also names any vacant site, and a distance from the defect is from the nearest of that site and its H. The O K edge is the absorption of X-rays by one O's 1s electron, in the dipole approximation, as the mean of three polarisations. The cell is made self-consistent, without spin, with a whole 1s electron or half of one taken from that O and from the cell, in the meta-GGA r²SCAN or LAK. With that density held, the empty levels are found at four special k-points. A line's energy is its level, plus the cost in total energy of the whole hole in the same functional, plus one constant for each method, which puts crystalline ZnO's highest peak at 537.6 eV, the median of seven published spectra, which span 1.1 eV. Lines are Gaussians, 1 eV wide at half height, and there are no vibrations or excitations of a second electron. Everything is for 528 to 548 eV. The edge is where the cross-section first reaches 0.25 Mb, the mean energy is weighted by it, and a peak is a maximum that stands out by 3% of the highest. An initial-state shift is the depth of r²SCAN's 1s level with no hole, less the mean in the perfect cell. For that, the levels of the half of the atoms that lie furthest from the defect are aligned with the perfect cell's. The O is the hydroxyl's, or at a vacancy the one within 4 Å whose level the vacancy changes most, up or down. It's compared with the O at the same site of the perfect film. A film's spectrum would be the mean over all its O. In, Ga and Zn count as bonded to O within 2.65, 2.35 and 2.5 Å, and to H within 2.45, 2.2 and 2.25, and H to O within 1.3. At three sites in r²SCAN with a whole hole, a 3×3×3 mesh in place of the four k-points changed the cross-section by 1% on average, and moved the edge and peaks by at most 0.1 eV, though a faint peak can come or go. No larger cell was tried, and no second code has repeated a spectrum. Six measured peaks of crystalline β-Ga₂O₃, In₂O₃ and Mg(OH)₂ were compared with our nearest ones. On the scale that we had fixed beforehand, from the highest peaks of ZnO and MgO, r²SCAN's with a whole hole were 1.0 eV off on average, or 30% of the peaks' spacing, which misses our bar of 15%. That matched different peaks of MgO, so after seeing the spectra we set the scale here on ZnO alone. On it the miss is 0.5 eV (15%) with a whole hole in either functional, which is no fresh test. Half a hole does as well on the oxides, but gives no separate first peak in the hydroxide. The heights weren't checked, and we found no measured spectrum of a film like these or of a defect."], "members": [{"note": "Its form relaxes to another structure in HSE06.", "r²SCAN, half a hole": 531.32, "LAK, whole hole": 531.52}, {"member": "cell 1, site 157, O 153 (InGaZn)", "r²SCAN, whole hole": 531.05, "r²SCAN, half a hole": 530.84, "LAK, whole hole": 530.95}, {"note": "Its form is shallow in r²SCAN, and may ionise in a larger cell.", "r²SCAN, whole hole": 531.31, "r²SCAN, half a hole": 531.08, "LAK, whole hole": 531.23}, {"member": "cell 2, site 170, O 168 (In3)", "note": "Its form is shallow in r²SCAN, and may ionise in a larger cell.", "r²SCAN, whole hole": 530.49, "r²SCAN, half a hole": 530.38, "LAK, whole hole": 530.4}, {"r²SCAN, whole hole": 532.0, "r²SCAN, half a hole": 531.7, "LAK, whole hole": 531.89}, {"member": "cell 3, site 141, O 145 (InGa2Zn)", "r²SCAN, whole hole": 531.96, "r²SCAN, half a hole": 531.73, "LAK, whole hole": 531.91}, {"member": "cell 4, site 122, O 126 (InGa2)", "note": "Its form is shallow in r²SCAN, and may ionise in a larger cell.", "r²SCAN, half a hole": 532.33, "LAK, whole hole": 532.38}, {"r²SCAN, whole hole": 531.15, "r²SCAN, half a hole": 530.96, "LAK, whole hole": 531.09}, {"member": "cell 4, site 78, O 83 (InGa2Zn)", "note": "Its form relaxes to another structure in HSE06."}, {"r²SCAN, half a hole": 531.73, "LAK, whole hole": 531.74}, {"member": "cell 5, site 110, O 72 (In3GaZn)", "note": "Its form is shallow in r²SCAN, and may ionise in a larger cell.", "r²SCAN, whole hole": 531.17, "r²SCAN, half a hole": 530.97, "LAK, whole hole": 531.12}, {"r²SCAN, whole hole": 531.56, "r²SCAN, half a hole": 531.47}, {"r²SCAN, whole hole": 531.56, "r²SCAN, half a hole": 531.21, "LAK, whole hole": 531.51}, {"note": "Its form relaxes to another structure in HSE06.", "r²SCAN, whole hole": 531.26, "r²SCAN, half a hole": 530.97}, {"member": "cell 7, site 76, O 88 (In4)", "r²SCAN, whole hole": 531.07, "r²SCAN, half a hole": 530.77, "LAK, whole hole": 531.0}, {"r²SCAN, whole hole": 532.25, "LAK, whole hole": 532.15}, {"member": "cell 7, site 80, O 126 (In2Ga)", "note": "Its form leaves a lasting rearrangement of the film.", "r²SCAN, whole hole": 531.71, "LAK, whole hole": 531.69}, {"member": "cell 8, site 107, O 87 (In2Ga2)", "note": "Its form leaves a lasting rearrangement of the film.", "LAK, whole hole": 532.45}, {"member": "cell 8, site 126, O 135 (In2Ga)", "r²SCAN, whole hole": 531.72, "r²SCAN, half a hole": 531.7, "LAK, whole hole": 531.69}, {"note": "Its form is shallow in r²SCAN, and may ionise in a larger cell.", "r²SCAN, whole hole": 531.6, "r²SCAN, half a hole": 531.29}, {"member": "cell 8, site 85, O 101 (In3Ga)", "r²SCAN, whole hole": 531.28, "r²SCAN, half a hole": 530.95, "LAK, whole hole": 531.25}]}, {"quantity": "the mean energy of the most changed O within 4 Å at charge 0, in eV", "methods_and_checks": ["Plane-wave PAW DFT in VASP 6.6.1, with the potentials In_d, Ga_d_GW, Zn, O and H, at 450 eV, in a periodic amorphous cell of about 72 metal atoms, made self-consistent at the one k-point (¼, ¼, ¼). Each run begins with a rough one in PBEsol, which in a charged cell gives a BRMIX warning, as it starts from neutral atoms. Every run is a single point at a structure that r²SCAN relaxed in our DFT code, in a cell that a learned potential had quenched. A defect's structure is a minimum from a search about one site. It needn't be the lowest there, nor its charge the stable one. The cell has one defect for about 100 O, and a uniform background cancels any charge. Its O are matched to the perfect film's by the least movement, which also names any vacant site, and a distance from the defect is from the nearest of that site and its H. The O K edge is the absorption of X-rays by one O's 1s electron, in the dipole approximation, as the mean of three polarisations. The cell is made self-consistent, without spin, with a whole 1s electron or half of one taken from that O and from the cell, in the meta-GGA r²SCAN or LAK. With that density held, the empty levels are found at four special k-points. A line's energy is its level, plus the cost in total energy of the whole hole in the same functional, plus one constant for each method, which puts crystalline ZnO's highest peak at 537.6 eV, the median of seven published spectra, which span 1.1 eV. Lines are Gaussians, 1 eV wide at half height, and there are no vibrations or excitations of a second electron. Everything is for 528 to 548 eV. The edge is where the cross-section first reaches 0.25 Mb, the mean energy is weighted by it, and a peak is a maximum that stands out by 3% of the highest. An initial-state shift is the depth of r²SCAN's 1s level with no hole, less the mean in the perfect cell. For that, the levels of the half of the atoms that lie furthest from the defect are aligned with the perfect cell's. The O is the hydroxyl's, or at a vacancy the one within 4 Å whose level the vacancy changes most, up or down. It's compared with the O at the same site of the perfect film. A film's spectrum would be the mean over all its O. In, Ga and Zn count as bonded to O within 2.65, 2.35 and 2.5 Å, and to H within 2.45, 2.2 and 2.25, and H to O within 1.3. At three sites in r²SCAN with a whole hole, a 3×3×3 mesh in place of the four k-points changed the cross-section by 1% on average, and moved the edge and peaks by at most 0.1 eV, though a faint peak can come or go. No larger cell was tried, and no second code has repeated a spectrum. Six measured peaks of crystalline β-Ga₂O₃, In₂O₃ and Mg(OH)₂ were compared with our nearest ones. On the scale that we had fixed beforehand, from the highest peaks of ZnO and MgO, r²SCAN's with a whole hole were 1.0 eV off on average, or 30% of the peaks' spacing, which misses our bar of 15%. That matched different peaks of MgO, so after seeing the spectra we set the scale here on ZnO alone. On it the miss is 0.5 eV (15%) with a whole hole in either functional, which is no fresh test. Half a hole does as well on the oxides, but gives no separate first peak in the hydroxide. The heights weren't checked, and we found no measured spectrum of a film like these or of a defect."], "members": [{"note": "Its form relaxes to another structure in HSE06.", "r²SCAN, whole hole": 538.43, "r²SCAN, half a hole": 538.45, "LAK, whole hole": 538.41}, {"member": "cell 1, site 157, O 153 (InGaZn)", "r²SCAN, whole hole": 538.62, "r²SCAN, half a hole": 538.7, "LAK, whole hole": 538.54}, {"r²SCAN, whole hole": 537.82, "r²SCAN, half a hole": 537.75, "LAK, whole hole": 537.8}, {"r²SCAN, whole hole": 538.58, "r²SCAN, half a hole": 538.84, "LAK, whole hole": 538.56}, {"note": "Its form is shallow in r²SCAN, and may ionise in a larger cell.", "r²SCAN, whole hole": 538.04, "r²SCAN, half a hole": 537.99, "LAK, whole hole": 538.0}, {"r²SCAN, whole hole": 538.91, "r²SCAN, half a hole": 539.3, "LAK, whole hole": 538.92}, {"member": "cell 2, site 170, O 168 (In3)", "note": "Its form is shallow in r²SCAN, and may ionise in a larger cell.", "r²SCAN, whole hole": 538.16, "r²SCAN, half a hole": 538.13, "LAK, whole hole": 538.11}, {"r²SCAN, whole hole": 538.52, "r²SCAN, half a hole": 538.84, "LAK, whole hole": 538.47}, {"r²SCAN, whole hole": 539.23, "r²SCAN, half a hole": 539.48, "LAK, whole hole": 539.19}, {"r²SCAN, whole hole": 538.65, "r²SCAN, half a hole": 538.74, "LAK, whole hole": 538.62}, {"r²SCAN, whole hole": 538.23, "r²SCAN, half a hole": 538.47, "LAK, whole hole": 538.2}, {"member": "cell 3, site 141, O 145 (InGa2Zn)", "r²SCAN, whole hole": 538.62, "r²SCAN, half a hole": 538.89, "LAK, whole hole": 538.59}, {"member": "cell 4, site 122, O 126 (InGa2)", "note": "Its form is shallow in r²SCAN, and may ionise in a larger cell.", "r²SCAN, whole hole": 539.15, "r²SCAN, half a hole": 539.56, "LAK, whole hole": 539.15}, {"r²SCAN, whole hole": 538.35, "r²SCAN, half a hole": 538.46, "LAK, whole hole": 538.33}, {"r²SCAN, whole hole": 538.87, "r²SCAN, half a hole": 539.14, "LAK, whole hole": 538.84}, {"member": "cell 4, site 78, O 83 (InGa2Zn)", "note": "Its form relaxes to another structure in HSE06.", "r²SCAN, whole hole": 538.81, "r²SCAN, half a hole": 539.08, "LAK, whole hole": 538.79}, {"r²SCAN, whole hole": 538.39, "r²SCAN, half a hole": 538.55, "LAK, whole hole": 538.38}, {"member": "cell 5, site 110, O 72 (In3GaZn)", "note": "Its form is shallow in r²SCAN, and may ionise in a larger cell.", "r²SCAN, whole hole": 538.15, "r²SCAN, half a hole": 538.27, "LAK, whole hole": 538.15}, {"r²SCAN, whole hole": 538.43, "r²SCAN, half a hole": 538.69, "LAK, whole hole": 538.41}, {"r²SCAN, whole hole": 538.82, "r²SCAN, half a hole": 539.14, "LAK, whole hole": 538.83}, {"r²SCAN, whole hole": 538.39, "r²SCAN, half a hole": 538.57, "LAK, whole hole": 538.37}, {"r²SCAN, whole hole": 538.58, "r²SCAN, half a hole": 538.85, "LAK, whole hole": 538.5}, {"r²SCAN, whole hole": 538.22, "r²SCAN, half a hole": 538.27, "LAK, whole hole": 538.2}, {"r²SCAN, whole hole": 538.66, "r²SCAN, half a hole": 538.86, "LAK, whole hole": 538.62}, {"note": "Its form relaxes to another structure in HSE06.", "r²SCAN, whole hole": 538.35, "r²SCAN, half a hole": 538.44, "LAK, whole hole": 538.34}, {"member": "cell 7, site 76, O 88 (In4)", "r²SCAN, whole hole": 537.98, "r²SCAN, half a hole": 537.9, "LAK, whole hole": 537.97}, {"r²SCAN, whole hole": 538.95, "r²SCAN, half a hole": 539.35, "LAK, whole hole": 538.91}, {"member": "cell 7, site 80, O 126 (In2Ga)", "note": "Its form leaves a lasting rearrangement of the film.", "r²SCAN, half a hole": 538.48}, {"member": "cell 8, site 107, O 87 (In2Ga2)", "note": "Its form leaves a lasting rearrangement of the film.", "r²SCAN, whole hole": 538.41, "r²SCAN, half a hole": 538.68, "LAK, whole hole": 538.39}, {"member": "cell 8, site 126, O 135 (In2Ga)", "r²SCAN, whole hole": 538.47, "r²SCAN, half a hole": 538.67, "LAK, whole hole": 538.43}, {"note": "Its form is shallow in r²SCAN, and may ionise in a larger cell.", "r²SCAN, whole hole": 538.1, "r²SCAN, half a hole": 538.21, "LAK, whole hole": 538.08}, {"member": "cell 8, site 85, O 101 (In3Ga)", "r²SCAN, whole hole": 538.03, "r²SCAN, half a hole": 538.16, "LAK, whole hole": 538.02}]}, {"quantity": "the change from the perfect film in the edge of the most changed O within 4 Å at charge 0, in eV", "methods_and_checks": ["Plane-wave PAW DFT in VASP 6.6.1, with the potentials In_d, Ga_d_GW, Zn, O and H, at 450 eV, in a periodic amorphous cell of about 72 metal atoms, made self-consistent at the one k-point (¼, ¼, ¼). Each run begins with a rough one in PBEsol, which in a charged cell gives a BRMIX warning, as it starts from neutral atoms. Every run is a single point at a structure that r²SCAN relaxed in our DFT code, in a cell that a learned potential had quenched. A defect's structure is a minimum from a search about one site. It needn't be the lowest there, nor its charge the stable one. The cell has one defect for about 100 O, and a uniform background cancels any charge. Its O are matched to the perfect film's by the least movement, which also names any vacant site, and a distance from the defect is from the nearest of that site and its H. The O K edge is the absorption of X-rays by one O's 1s electron, in the dipole approximation, as the mean of three polarisations. The cell is made self-consistent, without spin, with a whole 1s electron or half of one taken from that O and from the cell, in the meta-GGA r²SCAN or LAK. With that density held, the empty levels are found at four special k-points. A line's energy is its level, plus the cost in total energy of the whole hole in the same functional, plus one constant for each method, which puts crystalline ZnO's highest peak at 537.6 eV, the median of seven published spectra, which span 1.1 eV. Lines are Gaussians, 1 eV wide at half height, and there are no vibrations or excitations of a second electron. Everything is for 528 to 548 eV. The edge is where the cross-section first reaches 0.25 Mb, the mean energy is weighted by it, and a peak is a maximum that stands out by 3% of the highest. An initial-state shift is the depth of r²SCAN's 1s level with no hole, less the mean in the perfect cell. For that, the levels of the half of the atoms that lie furthest from the defect are aligned with the perfect cell's. The O is the hydroxyl's, or at a vacancy the one within 4 Å whose level the vacancy changes most, up or down. It's compared with the O at the same site of the perfect film. A film's spectrum would be the mean over all its O. In, Ga and Zn count as bonded to O within 2.65, 2.35 and 2.5 Å, and to H within 2.45, 2.2 and 2.25, and H to O within 1.3. At three sites in r²SCAN with a whole hole, a 3×3×3 mesh in place of the four k-points changed the cross-section by 1% on average, and moved the edge and peaks by at most 0.1 eV, though a faint peak can come or go. No larger cell was tried, and no second code has repeated a spectrum. Six measured peaks of crystalline β-Ga₂O₃, In₂O₃ and Mg(OH)₂ were compared with our nearest ones. On the scale that we had fixed beforehand, from the highest peaks of ZnO and MgO, r²SCAN's with a whole hole were 1.0 eV off on average, or 30% of the peaks' spacing, which misses our bar of 15%. That matched different peaks of MgO, so after seeing the spectra we set the scale here on ZnO alone. On it the miss is 0.5 eV (15%) with a whole hole in either functional, which is no fresh test. Half a hole does as well on the oxides, but gives no separate first peak in the hydroxide. The heights weren't checked, and we found no measured spectrum of a film like these or of a defect."], "members": [{"note": "Its form relaxes to another structure in HSE06.", "r²SCAN, whole hole": -0.6, "r²SCAN, half a hole": -0.7, "LAK, whole hole": -0.59}, {"member": "cell 1, site 157, O 153 (InGaZn)", "r²SCAN, whole hole": -0.45, "r²SCAN, half a hole": -0.55, "LAK, whole hole": -0.47}, {"r²SCAN, whole hole": -0.71, "r²SCAN, half a hole": -0.86, "LAK, whole hole": -0.71}, {"r²SCAN, whole hole": -0.35, "r²SCAN, half a hole": -0.59, "LAK, whole hole": -0.34}, {"note": "Its form is shallow in r²SCAN, and may ionise in a larger cell.", "r²SCAN, whole hole": -0.06, "LAK, whole hole": -0.08}, {"r²SCAN, whole hole": 0.0, "r²SCAN, half a hole": -0.24, "LAK, whole hole": -0.01}, {"member": "cell 2, site 170, O 168 (In3)", "note": "Its form is shallow in r²SCAN, and may ionise in a larger cell.", "r²SCAN, whole hole": -1.02, "r²SCAN, half a hole": -1.06, "LAK, whole hole": -1.05}, {"r²SCAN, whole hole": 0.11, "r²SCAN, half a hole": 0.2, "LAK, whole hole": 0.06}, {"r²SCAN, whole hole": -0.43, "r²SCAN, half a hole": -0.64, "LAK, whole hole": -0.54}, {"r²SCAN, whole hole": 0.02, "r²SCAN, half a hole": -0.03, "LAK, whole hole": -0.02}, {"r²SCAN, whole hole": -0.63, "r²SCAN, half a hole": -0.64, "LAK, whole hole": -0.62}, {"member": "cell 3, site 141, O 145 (InGa2Zn)", "r²SCAN, whole hole": -0.66, "r²SCAN, half a hole": -0.98, "LAK, whole hole": -0.64}, {"member": "cell 4, site 122, O 126 (InGa2)", "note": "Its form is shallow in r²SCAN, and may ionise in a larger cell.", "r²SCAN, whole hole": -0.08, "r²SCAN, half a hole": -0.1, "LAK, whole hole": -0.1}, {"r²SCAN, whole hole": -0.19, "r²SCAN, half a hole": -0.3, "LAK, whole hole": -0.22}, {"r²SCAN, whole hole": -0.28, "r²SCAN, half a hole": -0.19, "LAK, whole hole": -0.28}, {"member": "cell 4, site 78, O 83 (InGa2Zn)", "note": "Its form relaxes to another structure in HSE06.", "r²SCAN, whole hole": -0.27, "r²SCAN, half a hole": -0.48, "LAK, whole hole": -0.3}, {"r²SCAN, whole hole": 0.08, "r²SCAN, half a hole": 0.24, "LAK, whole hole": 0.04}, {"member": "cell 5, site 110, O 72 (In3GaZn)", "note": "Its form is shallow in r²SCAN, and may ionise in a larger cell.", "r²SCAN, whole hole": -0.6, "r²SCAN, half a hole": -0.63, "LAK, whole hole": -0.62}, {"r²SCAN, whole hole": -0.42, "r²SCAN, half a hole": -0.41, "LAK, whole hole": -0.41}, {"r²SCAN, whole hole": -0.18, "r²SCAN, half a hole": -0.29, "LAK, whole hole": -0.18}, {"r²SCAN, whole hole": -0.34, "r²SCAN, half a hole": -0.26, "LAK, whole hole": -0.32}, {"r²SCAN, whole hole": 0.3, "LAK, whole hole": 0.26}, {"r²SCAN, whole hole": -0.41, "r²SCAN, half a hole": -0.46, "LAK, whole hole": -0.46}, {"r²SCAN, whole hole": -0.5, "r²SCAN, half a hole": -0.68, "LAK, whole hole": -0.46}, {"note": "Its form relaxes to another structure in HSE06.", "r²SCAN, whole hole": -0.61, "r²SCAN, half a hole": -0.81, "LAK, whole hole": -0.68}, {"member": "cell 7, site 76, O 88 (In4)", "r²SCAN, whole hole": -0.32, "r²SCAN, half a hole": -0.42, "LAK, whole hole": -0.32}, {"r²SCAN, whole hole": -0.46, "r²SCAN, half a hole": -0.52, "LAK, whole hole": -0.48}, {"member": "cell 7, site 80, O 126 (In2Ga)", "note": "Its form leaves a lasting rearrangement of the film.", "r²SCAN, whole hole": -0.22, "r²SCAN, half a hole": -0.31, "LAK, whole hole": -0.28}, {"member": "cell 8, site 107, O 87 (In2Ga2)", "note": "Its form leaves a lasting rearrangement of the film.", "r²SCAN, whole hole": -0.15, "r²SCAN, half a hole": -0.09, "LAK, whole hole": -0.15}, {"member": "cell 8, site 126, O 135 (In2Ga)", "r²SCAN, whole hole": 0.11, "r²SCAN, half a hole": 0.16, "LAK, whole hole": 0.09}, {"note": "Its form is shallow in r²SCAN, and may ionise in a larger cell.", "r²SCAN, whole hole": -0.1, "r²SCAN, half a hole": -0.3, "LAK, whole hole": -0.1}, {"member": "cell 8, site 85, O 101 (In3Ga)", "r²SCAN, whole hole": -0.41, "r²SCAN, half a hole": -0.6, "LAK, whole hole": -0.47}]}, {"quantity": "the change from the perfect film in the mean energy of the most changed O within 4 Å at charge 0, in eV", "methods_and_checks": ["Plane-wave PAW DFT in VASP 6.6.1, with the potentials In_d, Ga_d_GW, Zn, O and H, at 450 eV, in a periodic amorphous cell of about 72 metal atoms, made self-consistent at the one k-point (¼, ¼, ¼). Each run begins with a rough one in PBEsol, which in a charged cell gives a BRMIX warning, as it starts from neutral atoms. Every run is a single point at a structure that r²SCAN relaxed in our DFT code, in a cell that a learned potential had quenched. A defect's structure is a minimum from a search about one site. It needn't be the lowest there, nor its charge the stable one. The cell has one defect for about 100 O, and a uniform background cancels any charge. Its O are matched to the perfect film's by the least movement, which also names any vacant site, and a distance from the defect is from the nearest of that site and its H. The O K edge is the absorption of X-rays by one O's 1s electron, in the dipole approximation, as the mean of three polarisations. The cell is made self-consistent, without spin, with a whole 1s electron or half of one taken from that O and from the cell, in the meta-GGA r²SCAN or LAK. With that density held, the empty levels are found at four special k-points. A line's energy is its level, plus the cost in total energy of the whole hole in the same functional, plus one constant for each method, which puts crystalline ZnO's highest peak at 537.6 eV, the median of seven published spectra, which span 1.1 eV. Lines are Gaussians, 1 eV wide at half height, and there are no vibrations or excitations of a second electron. Everything is for 528 to 548 eV. The edge is where the cross-section first reaches 0.25 Mb, the mean energy is weighted by it, and a peak is a maximum that stands out by 3% of the highest. An initial-state shift is the depth of r²SCAN's 1s level with no hole, less the mean in the perfect cell. For that, the levels of the half of the atoms that lie furthest from the defect are aligned with the perfect cell's. The O is the hydroxyl's, or at a vacancy the one within 4 Å whose level the vacancy changes most, up or down. It's compared with the O at the same site of the perfect film. A film's spectrum would be the mean over all its O. In, Ga and Zn count as bonded to O within 2.65, 2.35 and 2.5 Å, and to H within 2.45, 2.2 and 2.25, and H to O within 1.3. At three sites in r²SCAN with a whole hole, a 3×3×3 mesh in place of the four k-points changed the cross-section by 1% on average, and moved the edge and peaks by at most 0.1 eV, though a faint peak can come or go. No larger cell was tried, and no second code has repeated a spectrum. Six measured peaks of crystalline β-Ga₂O₃, In₂O₃ and Mg(OH)₂ were compared with our nearest ones. On the scale that we had fixed beforehand, from the highest peaks of ZnO and MgO, r²SCAN's with a whole hole were 1.0 eV off on average, or 30% of the peaks' spacing, which misses our bar of 15%. That matched different peaks of MgO, so after seeing the spectra we set the scale here on ZnO alone. On it the miss is 0.5 eV (15%) with a whole hole in either functional, which is no fresh test. Half a hole does as well on the oxides, but gives no separate first peak in the hydroxide. The heights weren't checked, and we found no measured spectrum of a film like these or of a defect."], "members": [{"note": "Its form relaxes to another structure in HSE06.", "r²SCAN, half a hole": 0.06}, {"member": "cell 1, site 157, O 153 (InGaZn)", "r²SCAN, whole hole": 0.09, "r²SCAN, half a hole": -0.04, "LAK, whole hole": 0.09}, {"r²SCAN, whole hole": 0.06, "r²SCAN, half a hole": -0.09, "LAK, whole hole": 0.05}, {"r²SCAN, half a hole": -0.27}, {"note": "Its form is shallow in r²SCAN, and may ionise in a larger cell.", "r²SCAN, half a hole": -0.34, "LAK, whole hole": -0.14}, {"r²SCAN, whole hole": -0.04, "r²SCAN, half a hole": -0.15, "LAK, whole hole": -0.05}, {"member": "cell 2, site 170, O 168 (In3)", "note": "Its form is shallow in r²SCAN, and may ionise in a larger cell.", "r²SCAN, whole hole": -0.05, "r²SCAN, half a hole": -0.16, "LAK, whole hole": -0.04}, {"r²SCAN, whole hole": 0.19, "r²SCAN, half a hole": 0.13, "LAK, whole hole": 0.18}, {"r²SCAN, whole hole": 0.92, "r²SCAN, half a hole": 0.84, "LAK, whole hole": 0.9}, {"r²SCAN, whole hole": -0.16, "r²SCAN, half a hole": -0.18, "LAK, whole hole": -0.15}, {"r²SCAN, whole hole": 0.18, "r²SCAN, half a hole": 0.1, "LAK, whole hole": 0.18}, {"member": "cell 3, site 141, O 145 (InGa2Zn)", "r²SCAN, whole hole": -0.26, "r²SCAN, half a hole": -0.42, "LAK, whole hole": -0.26}, {"member": "cell 4, site 122, O 126 (InGa2)", "note": "Its form is shallow in r²SCAN, and may ionise in a larger cell.", "r²SCAN, half a hole": 0.08, "LAK, whole hole": 0.11}, {"r²SCAN, whole hole": -0.11, "r²SCAN, half a hole": -0.19, "LAK, whole hole": -0.1}, {"LAK, whole hole": 0.21}, {"member": "cell 4, site 78, O 83 (InGa2Zn)", "note": "Its form relaxes to another structure in HSE06.", "r²SCAN, whole hole": -0.01, "LAK, whole hole": -0.05}, {"r²SCAN, whole hole": 0.05, "r²SCAN, half a hole": 0.0, "LAK, whole hole": 0.03}, {"member": "cell 5, site 110, O 72 (In3GaZn)", "note": "Its form is shallow in r²SCAN, and may ionise in a larger cell.", "r²SCAN, whole hole": -0.05, "r²SCAN, half a hole": -0.13, "LAK, whole hole": -0.05}, {"r²SCAN, half a hole": 0.1, "LAK, whole hole": 0.13}, {"r²SCAN, whole hole": -0.04, "r²SCAN, half a hole": -0.07, "LAK, whole hole": -0.05}, {"r²SCAN, whole hole": -0.41, "r²SCAN, half a hole": -0.52, "LAK, whole hole": -0.39}, {"r²SCAN, whole hole": -0.04, "r²SCAN, half a hole": -0.09, "LAK, whole hole": -0.07}, {"r²SCAN, whole hole": -0.03, "r²SCAN, half a hole": -0.16, "LAK, whole hole": -0.02}, {"r²SCAN, whole hole": 0.11, "r²SCAN, half a hole": 0.02}, {"note": "Its form relaxes to another structure in HSE06.", "r²SCAN, whole hole": -0.11, "r²SCAN, half a hole": -0.25}, {"member": "cell 7, site 76, O 88 (In4)", "r²SCAN, whole hole": -0.34, "r²SCAN, half a hole": -0.53, "LAK, whole hole": -0.34}, {"r²SCAN, whole hole": 0.08, "r²SCAN, half a hole": -0.02, "LAK, whole hole": 0.08}, {"member": "cell 7, site 80, O 126 (In2Ga)", "note": "Its form leaves a lasting rearrangement of the film.", "r²SCAN, whole hole": -0.32, "LAK, whole hole": -0.32}, {"member": "cell 8, site 107, O 87 (In2Ga2)", "note": "Its form leaves a lasting rearrangement of the film.", "r²SCAN, whole hole": 0.19, "r²SCAN, half a hole": 0.22, "LAK, whole hole": 0.2}, {"member": "cell 8, site 126, O 135 (In2Ga)", "r²SCAN, half a hole": -0.2, "LAK, whole hole": -0.13}, {"note": "Its form is shallow in r²SCAN, and may ionise in a larger cell.", "r²SCAN, whole hole": 0.05, "r²SCAN, half a hole": -0.07, "LAK, whole hole": 0.04}, {"member": "cell 8, site 85, O 101 (In3Ga)", "r²SCAN, whole hole": -0.13, "r²SCAN, half a hole": -0.27, "LAK, whole hole": -0.15}]}]}